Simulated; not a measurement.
{"formula": "HfAl3", "space_group": "I4/mmm", "property": "relaxed structure and ground state", "method": {"name": "r²SCAN+D3", "program": "dft", "in_general": "The crystal is relaxed with density functional theory in a plane-wave PAW code, using r²SCAN+D3, with spin. That is r²SCAN, a meta-GGA functional, with the D3(BJ) correction for dispersion forces. DFT starts from a learned potential's guess (PET-MAD or PET-OMat) where that lies near the starting structure, and from the starting structure too where the guess goes far. A few collinear magnetic orders are tried wherever a moment survives, and the relaxation keeps the starting symmetry unless such an order lowers it. All this is at 0 K, for perfectly ordered crystals, without zero-point energy, spin–orbit coupling or a Hubbard U. D3 adds an attraction between pairs of atoms, whose strength goes by their elements and their numbers of neighbours. It is used with Becke–Johnson damping and without its three-body term. D4 has one, but its pair terms differ too, since they depend on charges and have other fitted numbers. In the binding between layers, chains or molecules, that difference outweighed the triples in about half of 38 crystals that we compared. For some elements the pairs' strength can change abruptly with the number of neighbours, which put steps of up to 75 meV per atom in the energies of their measured crystals as we scaled the cells. Such steps turned up with Cr, Mn, Fe, Co, Ni, Ge, Mo, Tc, Ru, Pd, In, Sn, W, Re, Tl and Pb, though seldom with some of them."}, "structure": {"cell": {"a": 3.955, "c": 16.975}, "sites": [["Hf", "4e", 0, 0, 0.1194], ["Al", "4c", 0, 0.5, 0], ["Al", "4d", 0, 0.5, 0.25], ["Al", "4e", 0, 0, 0.3749]], "relaxed_in": "r²SCAN+D3", "starting_structure": "a calculated one from the Materials Project", "before_relaxation": {"space_group": "I4/mmm", "cell": {"a": 3.97, "c": 17.086}, "sites": [["Hf", "4e", 0, 0, 0.1194], ["Al", "4c", 0, 0.5, 0], ["Al", "4d", 0, 0.5, 0.25], ["Al", "4e", 0, 0, 0.3751]]}}, "values": {"volume_Å3_per_atom": 16.6, "density_g_per_cm3": 6.49, "formation_energy_eV_per_atom": -0.447, "band_gap_eV": 0.0, "magnetic_order": "none"}, "notes_on_the_results": {"notes": ["Relaxed HfAl₃: space group I4/mmm, 8 atoms in the primitive cell, 16.60 Å³ per atom, 6.49 g/cm³", "Neighbours: Hf has 12 Al (4 at 2.80, 4 at 2.83 and 4 at 2.97 Å) [cuboctahedron]. Al1 has 8 Al (4 at 2.80 and 4 at 2.90 Å) and 4 Hf at 2.83 Å [cuboctahedron]. Al2 has 8 Al (4 at 2.80 and 4 at 2.90 Å) and 4 Hf at 2.97 Å [cuboctahedron]. Al3 has 4 Hf at 2.80 Å and 8 Al at 2.90 Å [cuboctahedron]. The shortest Hf–Hf distance is 3.96 Å.", "Formation energy: −0.447 eV per atom, from hcp Hf (space group P6_3/mmc) and fcc Al (space group Fm-3m).", "Magnetism: no moments survive from a start with parallel spins.", "Band gap (r²SCAN+D3): none, so it is a metal. The density of states at the Fermi level, averaged over about 0.1 eV, is 0.26 per eV per atom."]}, "run_times": {"this_calculation": ["The learned potential PET-MAD, first guess at the structure, which DFT may not use (8 atoms): 7 s on 4 vCPUs (AMD EPYC).", "r²SCAN+D3 single point, 4 runs (8 atoms): from 3 s (243 k-points, light settings) to 6 s (675 k-points) on 4 vCPUs (AMD EPYC), summing to 19 s.", "r²SCAN+D3 relaxation (8 atoms, 400 k-points, 5 steps): 4 s on 16 vCPUs (AMD EPYC).", "r²SCAN+D3 single point with band energies (8 atoms, 400 k-points, bands at 157 k-points): 9 s on 4 vCPUs (AMD EPYC).", "s-dftd3, D3 dispersion energies at several volumes (8 atoms): 1 s on 4 vCPUs (AMD EPYC).", "Together these used 3.5 vCPU-minutes."]}}